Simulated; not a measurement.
{"formula": "La2CuO4", "space_group": "I4/mmm", "property": "core-level shift in X-ray photoemission", "of": {"line": "O 1s", "reference": "IrO₂, in space group 136"}, "method": {"name": "r²SCAN without spin–orbit coupling, with a core electron taken out of one atom in a supercell of 84 atoms, and the valence electrons relaxed (ΔSCF). Our own script subtracts the reference crystal's result", "program": "VASP 6.6.1, with our DFT code and pydefect 0.10.1 for a charged supercell's images", "known_error": "Our only tests on magnets were ten lines of Fe, Co, Ni, NiO, Co₃Sn₂S₂, CuBi₂O₄ and VN (to which r²SCAN gives moments), of which divalent Cu's lay 1.5 eV below the measured one, and the others from 0.7 below to 0.4 above, while in ionic oxides without moments most lines were about 1 eV too high."}, "notes": ["The spins were started in the crystal's antiferromagnetic order. The reference, IrO₂, is calculated with no moments allowed, so any shift includes what the moments themselves do.", "The hole leaves the supercell charged. The screening part includes a correction of +0.27 eV for its periodic images, with the electrons' permittivity of 4.8 to 8.7 that our DFT code gives in PBEsol+U.", "Counted from the valence band's top, as the known error's measurements of such crystals are too, a shift tells as much of that top as of the atom's charge. Counted from the Fermi level, as most spectra are, the line would lie higher by up to that top's real distance from the conduction band. The top is r²SCAN's, whose error differs between kinds of state, so a small shift between two crystals with unlike tops may be the functional's.", "The sites of O are numbered as the structure lists them, and a value without a site is the mean over its atoms.", "A positive shift is a higher binding energy than the reference's. The initial-state part is from the level's depth in the ground state, and the screening part is positive where the hole is screened less well than in the reference. Satellites, vibrations and surfaces are left out.", "The level's depth is from the crystal's own cell, and the screening part from two runs of the supercell with the same settings, with the hole and without. There the hole's atom is a species of its own, and the others may have softer PAW files.", "The reference was calculated at its measured structure.", "The remaining notes are on the crystal's structure and ground state.", "r²SCAN can choose the wrong magnetic order, or give one to a crystal that really has none."], "caution": "The crystal's structure or ground state is in some doubt; see the notes after the results.", "values": {"binding_energy_from_the_valence_band_top_eV": 527.69, "binding_energy_shift_eV": -2.31, "initial_state_part_eV": -3.22, "screening_part_eV": 0.91, "binding_energy_from_the_valence_band_top_by_site_eV": {"O1": 528.1, "O2": 527.28}, "binding_energy_shift_by_site_eV": {"O1": -1.9, "O2": -2.72}, "initial_state_part_by_site_eV": {"O1": -2.61, "O2": -3.83}, "screening_part_by_site_eV": {"O1": 0.71, "O2": 1.11}, "counted_from": "the valence band's top", "reference_counted_from": "the Fermi level"}, "structure": {"cell": {"a": 3.993, "c": 12.612}, "sites": [["La", "4e", 0, 0, 0.3517], ["Cu", "2a", 0, 0, 0], ["O", "4c", 0, 0.5, 0], ["O", "4d", 0, 0.5, 0.25]], "relaxed_in": "r²SCAN", "starting_structure": "a calculated one from the Materials Project"}, "ground_state": {"method": "r²SCAN", "program": "our DFT code", "energy_above_hull_meV_per_atom": 0, "magnetic_order": "antiferromagnetic"}, "notes_on_the_results": {"notes": ["The remaining notes are on the crystal's structure and ground state.", "Without a U, the gap in r²SCAN of a compound with moments on an open d shell can be several times too narrow."]}, "run_times": {"this_property": ["Our DFT code, PBEsol+U DFPT permittivity and Born charges with their ground state (14 atoms, 200 k-points, 800-point k-mesh for the field's response in a reduced basis, spin-polarised): 5.5 min on 16 vCPUs (AMD EPYC).", "pydefect, image-charge correction: 1 s on 4 vCPUs (AMD EPYC).", "Its runs, timed or not, include those on its reference."]}}